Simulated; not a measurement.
{"formula": "PdCr2Ta4Se12", "space_group": "C2/m", "property": "Bader charges", "method": {"name": "r²SCAN+rVV10, with Bader's analysis of the density", "program": "our DFT code", "known_error": "In our tests on over 100 crystals, our DFT code's and VASP's mean charges of an element differed by 0.01 e in the median, and by about 0.3 e at most, in perchlorates, where our DFT code's match a calculation with all the electrons."}, "notes": ["Sites are numbered by element in the order of the structure's list, and are given only where an element's atoms differ by 0.05 e or more.", "A Bader charge is not an oxidation state: in a salt it's usually smaller, and in an alloy it also counts how the atoms share the space.", "Our own script averages the atoms' charges, and gives any maximum of the density on a bond between two like atoms of a non-metal or metalloid to those atoms.", "Electrons between the atoms, as in an electride, count as an atom's unless the density has a maximum there.", "The values leave out spin–orbit coupling.", "The remaining notes are on the crystal's structure and ground state.", "Without a U, r²SCAN+rVV10 can turn an insulating sulfide or selenide with moments into a metal, as r²SCAN did GaV₄S₈ in our tests, though most such metals had no gap in HSE06 either.", "r²SCAN+rVV10 can give a metal moments that are too large, or that the real one lacks, and can choose the wrong order."], "caution": "The crystal's structure or ground state is in some doubt; see the notes after the results.", "structure": {"cell": {"a": 13.456, "b": 3.484, "c": 18.76, "beta": 106.09}, "sites": [["Pd", "2a", 0, 0, 0], ["Cr", "4i", 0.0272, 0, 0.287], ["Ta", "4i", 0.3327, 0, 0.5779], ["Ta", "4i", 0.4875, 0, 0.8487], ["Se", "4i", 0.0246, 0, 0.4153], ["Se", "4i", 0.12, 0, 0.9224], ["Se", "4i", 0.1357, 0, 0.1174], ["Se", "4i", 0.314, 0, 0.4361], ["Se", "4i", 0.3402, 0, 0.7187], ["Se", "4i", 0.3967, 0, 0.2403]], "relaxed_in": "r²SCAN+rVV10", "starting_structure": "a calculated one from the Open Quantum Materials Database"}, "values": {"mean_charges_e": {"Pd": 0.1, "Cr": 1.02, "Ta": 1.71, "Se": -0.75}, "charges_of_unlike_sites_e": {"Ta1": 1.74, "Ta2": 1.68, "Se1": -0.81, "Se2": -0.59, "Se3": -0.61, "Se4": -0.84, "Se5": -0.88, "Se6": -0.74}, "mean_basin_volumes_Å3": {"Pd": 18.9, "Cr": 10.9, "Ta": 13.6, "Se": 27.3}}, "ground_state": {"method": "r²SCAN+rVV10", "program": "our DFT code", "energy_above_hull_meV_per_atom": 61, "magnetic_order": "ferromagnetic", "kind_of_order_is_decided_in_this_method": false}, "notes_on_the_results": {"notes": ["The remaining notes are on the crystal's structure and ground state.", "The magnetic order is undecided, since the lowest states are too close to rank with confidence."]}, "run_times": {"this_property": ["Our DFT code, r²SCAN+rVV10 single point with Bader charges (19 atoms, 320 k-points, spin-polarised): 3.3 min on 16 vCPUs (Intel Xeon)."]}}